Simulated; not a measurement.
{"formula": "CdMn3Br8", "space_group": "R-3m", "property": "magnetic ordering temperature, exchange couplings and magnons", "method": {"name": "r²SCAN+U+rVV10 (U = 1.7 eV on Mn) fit to collinear orders' energies, with a classical Monte Carlo", "program": "The DFT code and UppASD 6.0.2", "known_error": "On oxides and fluorides with a U it was mostly too low, and came within a quarter of the measured ordering temperature for 7 of 9 in our first test but only 1 of 11 in a second, where it gave 0.1 to 2 times the measured one, and it was far too high for a ferromagnetic iodide."}, "notes": ["These values belong to the calculated collinear order, which may well not be the real one, and another order would have others.", "The couplings are from the energies of collinear orders, with the relaxed crystal held. 14 runs were made, in cells of up to 24 atoms. The k-meshes have 18 to 27 points.", "The Curie–Weiss temperature is much rougher than an ordering temperature, and can have the wrong sign where couplings compete.", "A coupling's neighbours are the number of such pairs that an atom of its first site has, on average.", "With the same couplings, quantum spins S would have mean-field and Curie–Weiss temperatures (S + 1)/S times as large as these classical ones.", "With a U the couplings and magnons may still be too strong. Classical spins order too low, which can hide that in the temperature.", "The remaining notes are on the crystal's structure and ground state.", "In our tests on five chlorides and bromides, the gap in r²SCAN with a U was up to 1.5 eV too narrow.", "r²SCAN+U+rVV10 can choose the wrong magnetic order, or give one to a crystal that really has none."], "caution": "Some of these results are doubtful; see the notes after them.", "structure": {"cell": {"a": 7.788, "c": 18.819}, "sites": [["Cd", "3a", 0, 0, 0], ["Mn", "9e", 0.5, 0, 0], ["Br", "6c", 0, 0, 0.253], ["Br", "18h", 0.1628, 0.8372, 0.5851]], "relaxed_in": "r²SCAN+U+rVV10 (U = 1.7 eV on Mn)", "starting_structure": "a calculated one from the Alexandria database"}, "values": {"neel_temperature_K": null, "mean_field_temperature_K": null, "curie_weiss_temperature_K": 3.4, "model_keeps_the_order": null, "magnon_bandwidth_meV": null, "mean_spins_with_what_they_induce_μB": {"Mn": 5.0}, "chief_couplings": [{"pair": "Mn–Mn", "distance_Å": 3.89, "neighbours": 4, "spins": "parallel", "J_meV": 0.75}, {"pair": "Mn–Mn", "distance_Å": 7.72, "neighbours": 2, "spins": "opposed", "J_meV": -0.15}, {"pair": "Mn–Mn", "distance_Å": 7.72, "neighbours": 4, "spins": "opposed", "J_meV": -0.12}, {"pair": "Mn–Mn", "distance_Å": 7.79, "neighbours": 4, "spins": "parallel", "J_meV": -0.25}, {"pair": "Mn–Mn", "distance_Å": 7.79, "neighbours": 2, "spins": "parallel", "J_meV": -0.15}]}, "ground_state": {"method": "r²SCAN+U+rVV10", "program": "dft", "energy_above_hull_meV_per_atom": 3, "magnetic_order": "antiferromagnetic"}, "notes_on_the_results": {"notes": ["They are fitted to E = −Σ J e·e over pairs of unit vectors, so a positive J favours parallel spins. There are 7 couplings, out to 7.8 Å, which take in those of longer bonds. Of the couplings, 2 are too small to tell from none, and taken as none. The fit misses the energies by 0.10 meV per spin, where those energies span 2.8 meV per spin. So large a misfit could hide weak couplings that matter, so the results are rough.", "All of one atom's couplings add up to: Mn +2.45 meV. In such a sum each counts as positive where it favours this order. In the model, parallel spins lie 0.78 meV per spin above this order, with the structure held.", "Cooled in UppASD, the model ends in a spiral or canted state, 0.05 meV per spin below this order. That gain is 4.0% of the cooled state's energy. In that state the Mn–Mn pairs at 3.89 Å that are parallel in this order have a mean cosine of +0.82, and the Mn–Mn pairs at 7.79 Å that are parallel in this order have a mean cosine of +0.39. The gain is under twice what the fit misses its own energies by, so it doesn't show which state is really lower.", "In a classical Monte Carlo (UppASD) the cooled state orders at 3.5 K, against 9.9 K in mean field. Since that state isn't the collinear order that was calculated, neither of its temperatures is given as a value."]}, "run_times": {"this_property": ["r²SCAN+U+rVV10 single point, 12 runs (24 atoms, spin-polarised): from 8 s (18 k-points) to 25 s (25 k-points) on 16 vCPUs, summing to 3.2 min.", "r²SCAN+U+rVV10 single point, 2 runs (12 atoms, 3×3×3 k-mesh, spin-polarised): 14 to 24 s each on 4 vCPUs (Intel Xeon).", "UppASD, classical Heisenberg Monte Carlo temperature scan with the model's ground state (6 spins and 48 couplings per cell, supercells of some thousands of spins): 17 s on 16 vCPUs (Intel Xeon).", "Together these used 58 vCPU-minutes."]}}